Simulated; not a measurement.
{"formula": "TmNiC2", "space_group": "Amm2", "property": "surface energy and work function", "of": {"face": "(1 0 0)", "terminations": ["Tm, with NiC2 at 1.75 Å beneath it as cut", "NiC2, with Tm at 1.75 Å beneath it as cut"]}, "method": {"name": "r²SCAN on a slab", "program": "our DFT code", "known_error": "In our r²SCAN tests, work functions were 0.2 eV too low on average and up to 0.7 (37 faces of 16 crystals), and five elements' mean surface energies within 21% of measurement; compounds' are untested."}, "notes": ["The slab has no spin, so any moment that Ni would take up at the face is left out.", "The surface stress is rough: in our test on one face of a metal, it went from 0.8 to 1.9 N/m with the mesh and the thickness.", "The cut breaks 30.2 Tm–C (2.58 to 2.62 Å) and 22.7 Tm–Ni (2.90 to 2.91 Å) bonds per nm², for the two new faces together.", "The slab's two sides differ, so its energy and stress are their means, and any pair of numbers is in the order of the terminations.", "The slab is bare and stoichiometric. A learned potential (PET-OMat) chose its cut and starting positions, from which r²SCAN relaxed it, with its middle held. A reconstruction may have been missed, and no other thickness was tried.", "The remaining notes are on the crystal's structure and ground state.", "Tm is calculated as trivalent, with its 4f electrons held in the core, so their moment and levels are left out. Its PAW file is pslibrary's, regenerated with an added f projector that was set by agreement with VASP."], "values": {"mean_surface_energy_J_per_m2": 1.97, "work_function_eV": [3.9, 5.34], "mean_tensile_surface_stress_averaged_over_directions_N_per_m": 0.6, "outer_atoms_move_out_from_slab_middle_A": [{"Tm": -0.08}, {"Ni": -0.09, "C": -0.09}]}, "structure": {"cell": {"a": 3.496, "b": 4.463, "c": 5.932}, "sites": [["Tm", "2a", 0, 0, 0], ["Ni", "2b", 0.5, 0, 0.3909], ["C", "4e", 0.5, 0.1535, 0.7005]], "relaxed_in": "r²SCAN", "starting_structure": "a calculated one from the Materials Project", "slab": {"atoms": 16, "thickness_A": 14.0, "surface_cell": {"a": 3.71, "b": 3.71, "gamma": 106.1}}}, "ground_state": {"method": "r²SCAN", "program": "our DFT code", "energy_above_hull_meV_per_atom": 0, "magnetic_order_without_4f_moments": "none"}, "notes_on_the_results": {"notes": ["Another cut of this face gives 2.06 J/m²."]}, "run_times": {"this_property": ["The learned potential PET-OMat, first guess at the structure, which DFT may not use (4 atoms): 12 s on 4 vCPUs (AMD EPYC).", "The learned potential PET-OMat, screening and relaxations of candidate slabs, 3 runs (at most 112 atoms): from 45 s (1 face) to 2.7 min (12 faces) on 16 vCPUs (AMD EPYC), summing to 4.2 min.", "Our DFT code, r²SCAN relaxation in a fixed cell, 5 runs (cell with vacuum): from 22 s (16 atoms, 100 k-points, 5 steps) to 64 s (32 atoms, 60 k-points, 6 steps) on 16 vCPUs (AMD EPYC), summing to 3.8 min.", "Our DFT code, r²SCAN single point, 7 runs: from 24 s (8 atoms, 2,280 k-points) to 1.9 min (32 atoms, 120 k-points, cell with vacuum) on 16 vCPUs (AMD EPYC), summing to 6.0 min.", "Our DFT code, r²SCAN single point, 3 runs (4 atoms): from 21 s (4,275 k-points) to 79 s (4,290 k-points) on 4 vCPUs (AMD EPYC), summing to 2.4 min.", "Together these used 3.9 vCPU-hours.", "These runs were for 5 cuts of its faces together."]}}